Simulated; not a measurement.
{"formula": "BaSi6N8", "space_group": "Imm2", "property": "Pockels effect", "method": {"name": "r²SCAN perturbation theory for χ⁽²⁾, the Raman tensors, the Born charges and the vibrations at Γ, in a clamped cell at 0 K and at low optical frequency", "program": "The DFT code for χ⁽²⁾, the Raman tensors and the refractive indices for the vibrations, the Born charges and the clamped permittivity for the crystal's structure, with our own scripts for combining those by Veithen, Gonze and Ghosez's formula", "known_error": "In our tests on ten bulk crystals with gaps over 1.5 eV in r²SCAN, a main entry was typically 16% from the measured one and 0.6 to 1.3 times it, but three or four times off against films of AlN and GaN, and other entries were rougher."}, "notes": ["r is in Voigt's notation, with x, y and z along a, b and c. Symmetry gives the entries that aren't listed, and all change sign in the inverted crystal.", "Each largest value is over all polarisations of the light and directions of the field. The field's sense, which isn't given, is the one that makes r positive, and its parts' signs follow that.", "A field E changes the refractive index n by −n³rE/2.", "The remaining notes are on the crystal's structure and ground state.", "The gap in r²SCAN is typically 20 to 30% too narrow, by our tests."], "values": {"largest_r_pm_per_V": 0.85, "largest_n3r_pm_per_V": 8.24, "largest_n3r_over_the_permittivity_along_the_field_pm_per_V": 0.74, "of_the_largest_r": {"light_polarised": "along c", "field": "along c", "electrons_part_pm_per_V": 1.01, "ions_part_pm_per_V": -0.16, "clamped_permittivity_along_the_field": 11.1, "vibrations_that_give_most": [{"frequency_cm-1": 834, "part_pm_per_V": -0.24, "kinetic_energy": "65% on N and 35% on Si"}, {"frequency_cm-1": 587, "part_pm_per_V": 0.23, "kinetic_energy": "65% on Si and 35% on N"}, {"frequency_cm-1": 239, "part_pm_per_V": -0.19, "kinetic_energy": "81% on N and 19% on Si"}]}, "r_pm_per_V": {"r33": 0.85, "r23": -0.35, "r42": -0.25, "r13": -0.14, "r51": 0.14}, "electrons_parts_pm_per_V": {"r33": 1.01, "r23": -0.17, "r42": -0.16, "r13": -0.16, "r51": -0.15}, "ions_parts_pm_per_V": {"r33": -0.16, "r23": -0.19, "r42": -0.09, "r13": 0.02, "r51": 0.29}, "refractive_indices_for_light_polarised": {"along a": 2.083, "along b": 2.107, "along c": 2.133}}, "structure": {"cell": {"a": 7.938, "b": 9.356, "c": 4.841}, "sites": [["Ba", "2a", 0, 0, 0], ["Si", "4d", 0, 0.3715, 0.4835], ["Si", "8e", 0.2011, 0.3392, 0.9884], ["N", "4c", 0.2154, 0, 0.5445], ["N", "4d", 0, 0.3176, 0.1386], ["N", "8e", 0.1794, 0.2982, 0.6371]], "relaxed_in": "r²SCAN", "starting_structure": "a calculated one from the Materials Project"}, "ground_state": {"method": "r²SCAN", "program": "dft", "energy_above_hull_meV_per_atom": 0, "magnetic_order": "none"}, "notes_on_the_results": {"notes": ["The electrons' response keeps r²SCAN's own gap, which is about 3.8 eV on its k-mesh, though a mesh can miss the band edges. The cell is clamped, as above its acoustic resonances, so the part that a piezoelectric strain adds is left out.", "The product n³r is largest for about the same light and field as r.", "The ratio of n³r to the clamped permittivity along the field is largest for about the same light and field as r.", "The structure was relaxed with older ones. The vibrations and the Born charges have the older ones too."]}, "run_times": {"this_property": ["r²SCAN DFPT Γ-point phonons, permittivity and Born charges with their ground state (15 atoms, 45 k-points, 45-point k-mesh for the density and further k-points of its own for the field's response): 22 s on 16 vCPUs (AMD EPYC).", "r²SCAN DFPT Raman tensors and χ⁽²⁾ with their ground state (15 atoms, 24 k-points, further k-points of its own for the field's response): 79 s on 16 vCPUs (Intel Xeon).", "Together these used 27 vCPU-minutes."]}}